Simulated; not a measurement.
{"formula": "Ge3SeS2", "space_group": "P2_1/m", "property": "point defect", "of": {"defect": "S on Se's site"}, "method": {"name": "HSE06 supercell at one k-point, with the atoms held where r²SCAN+rVV10 left them after a search in PBEsol, and corrected for its size", "program": "VASP 6.6.1, with our DFT code for the band gap and the permittivities, and pydefect 0.10.1 for the correction"}, "notes": ["Charges from +2 to −2 were calculated, in a supercell of 72 atoms whose images lie 11.6 Å apart. There, at one mean-value k-point, away from Γ, VASP relaxed 15 defect structures with PBEsol, and then, with r²SCAN+rVV10, the best at each charge that the defect held. A relaxation stops, often at its first step in the second functional, once it is predicted to gain under 4 meV more in the first or 8 meV in the second, and that gain is counted. One that runs out of steps may have up to 50 meV left. The size correction (after Kumagai and Oba) uses a static permittivity of 18 to 32 by axis.", "VASP then ran HSE06 on one of the defect's structures and on the perfect cell, with the atoms held. Those are the states that were stable in r²SCAN or might become so, and the hybrid hasn't tested any other charge. The valence-band top is the perfect cell's highest level, moved by r²SCAN's step from its k-point to the true top, and the gap of 0.9 eV is HSE06's by our DFT code.", "An electron that might trap itself beside it wasn't sought. Only the nearest neighbours are listed, so longer bonds may be left out."], "caution": "The crystal's structure or ground state is in some doubt; see the notes after the results.", "values": {"host_band_gap_eV": 0.9, "stable_charges": [0], "transition_levels": []}, "structure": {"cell": {"a": 5.785, "b": 3.664, "c": 12.435, "beta": 98.87}, "sites": [["Ge", "2e", 0.1215, 0.25, 0.1519], ["Ge", "2e", 0.255, 0.25, 0.4931], ["Ge", "2e", 0.3393, 0.25, 0.8312], ["Se", "2e", 0.5227, 0.25, 0.2841], ["S", "2e", 0.7333, 0.25, 0.9491], ["S", "2e", 0.9478, 0.25, 0.6117]], "relaxed_in": "r²SCAN+rVV10", "starting_structure": "a calculated one from the Alexandria database"}, "ground_state": {"method": "r²SCAN+rVV10", "program": "our DFT code", "energy_above_hull_meV_per_atom": 64, "magnetic_order": "none"}, "notes_on_the_results": {"notes": ["The defect is neutral at every Fermi level, with no level found in the gap. No positive state was found to be stable in the gap. No negative state was found to be stable in the gap.", "Counting from the valence-band top, the study from r²SCAN+rVV10's energies, in the same gap, has no level in the gap.", "At a charge of 0, it has 3 Ge at 2.40 to 2.51 Å, where Se had 3 Ge at 2.53 to 2.63 Å.", "The remaining notes are on the crystal's structure and ground state.", "At its size, the gap in r²SCAN+rVV10 is typically 20 to 40% too narrow, by our tests, and can be under half the real one."], "on_the_method": {"known_error": "This sort of defect wasn't checked systematically, but donors' levels deeper than 0.1 eV were 0.3 eV from measured ones on average, and anion vacancies' 0.5 eV."}}, "run_times": {"this_property": ["Our DFT code, r²SCAN single point, 2 runs (12 atoms): 9 s (40 k-points) and 20 s (144 k-points) on 4 vCPUs (AMD EPYC).", "Our DFT code, r²SCAN single point with band energies (12 atoms, 100 k-points, bands at 148 k-points): 15 s on 16 vCPUs (AMD EPYC).", "Our DFT code, r²SCAN single point with band energies, 2 runs (12 atoms, 100 k-points): 17 s (bands at 22 k-points) and 17 s (bands at 30 k-points) on 4 vCPUs (AMD EPYC).", "Our DFT code, HSE06 single point with band energies (12 atoms, 70 k-points, bands at 6 k-points): 3.4 min on 16 vCPUs (AMD EPYC).", "Our DFT code, r²SCAN single point with band energies (12 atoms, 70 k-points, bands at 4 k-points): 19 s on 4 vCPUs (AMD EPYC).", "Our DFT code, r²SCAN DFPT Γ-point phonons, permittivity and Born charges with their ground state (12 atoms, 100 k-points, further k-points of its own for the field's response): 1.7 min on 16 vCPUs (AMD EPYC).", "pydefect, finite-size charge corrections, 12 runs: 2 to 3 s each on 4 vCPUs (AMD EPYC), summing to 34 s.", "Its runs, timed or not, include those on the perfect crystal, and the semilocal search for the defect's structures."]}}